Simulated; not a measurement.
{"formula": "RbPb2Cl5", "space_group": "P2_1/c", "property": "the band gap in LAK, TASK, mTASK or HLE17, semilocal stand-ins for a hybrid", "method": {"name": "a meta-GGA made for gaps, starting from the crystal as relaxed in r²SCAN+rVV10", "program": "VASP 6.6.1", "settings": {"functional": "TASK"}, "run_in": "TASK", "in_general": "Each meta-GGA is self-consistent on the ground state's structure and magnetic order, without spin–orbit coupling. Against measured gaps, our mean signed errors for s–p semiconductors and for insulators over 4.5 eV were: TASK +0.1 and −0.5 eV, mTASK +0.4 and +0.5, LAK −0.2 and −2.4, HLE17 −0.3 and −1.7, and r²SCAN −0.6 and −2.5. All were low for oxides with empty d shells, and TASK averaged −0.7 in oxides and fluorides. VASP gives the levels, and our own scripts find the band edges. Any check in GPAW calls Libxc through a wrapper of our own for LAK and HLE17, and makes some of its PAW files afresh.", "caveats": ["With Tl, Pb or Bi, TASK's gaps lay 0.9 eV over the measured ones on average in our 15 tests, partly for want of spin–orbit coupling."]}, "notes": ["With Tl, Pb or Bi, TASK's gaps lay 0.9 eV over the measured ones on average in our 15 tests, partly for want of spin–orbit coupling."], "values": {"band_gap_in_TASK_in_eV": 5.16, "excess_of_the_least_direct_gap_over_the_band_gap_in_TASK_in_eV": 0.12}, "structure": {"cell": {"a": 8.969, "b": 7.933, "c": 12.452, "beta": 90.12}, "sites": [["Rb", "4e", 0.0097, 0.0602, 0.3322], ["Pb", "4e", 0.2485, 0.566, 0.4935], ["Pb", "4e", 0.4941, -0.0138, 0.6748], ["Cl", "4e", 0.0414, 0.1808, 0.0753], ["Cl", "4e", 0.2768, 0.152, 0.8102], ["Cl", "4e", 0.2712, 0.6859, 0.7212], ["Cl", "4e", 0.2825, 0.5418, 0.9985], ["Cl", "4e", 0.4569, 0.1676, 0.0966]], "relaxed_in": "r²SCAN+rVV10", "starting_structure": "a guess, made by putting other elements into another crystal's structure, and relaxing or resizing it with learned potentials"}, "notes_on_the_results": {"notes": ["Band gap in TASK, by VASP, on the structure that r²SCAN+rVV10 gave: 5.16 eV, indirect, from Γ to a point near k = (0.1, 0.39, 0.38). The least direct gap is 5.28 eV, at a point near k = (0.07, 0.23, 0.12). Here k is in the reciprocal axes of the conventional cell.", "Band gap in r²SCAN+rVV10 itself, by our DFT code in the ground state: 4.02 eV, indirect, from Γ to a point near k = (0.05, 0.42, 0.36)."]}, "run_times": {"this_calculation": ["VASP, TASK ground state and band-edge search (32 atoms, 12 k-points): 82 min on 16 vCPUs (AMD EPYC)."]}}